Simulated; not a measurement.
{"material": "AlN with Sc on 50% of the cation sites, stress-free", "wanted": "its permittivity, stiffness and piezoelectric constants", "series": ["AlN with n Sc on cation sites, in a cell of 48 formula units, stress-free: the number n changes", "AlN with 24 X on cation sites, in a cell of 48 formula units, stress-free: the element X changes", "AlN with 24 Sc on cation sites, in a cell of 48 formula units, stress-free: the dopants' arrangement changes"], "method": "Plane-wave PAW DFT in our DFT code, at 0 K, in a neutral periodic cell of 48 formula units, Al24Sc24N48, with a smooth cutoff centred at 570 eV (510 in HSE06). Structures were searched with the learned potential PET-MAD, and relaxed on the forces of r²SCAN+rVV10. The cations are in one fixed quasi-random arrangement. The cell's a and c are relaxed, and it keeps its hexagonal shape. Values in r²SCAN, PBEsol, LDA and HSE06 are each relaxed again in that functional, on its own lattice. Gaps are between the last filled and the first empty level on four k-points that include Γ, after a search for lower electronic states. Optical permittivities and Born charges are by perturbation theory, on k-points that our DFT code refines. The ions' harmonic response, the stiffness and the Berry phases are by finite differences on the k-point (¼, ¼, ¼), and in HSE06 on those four points.", "definitions": "Permittivities are relative and at fixed strain, stiffnesses are at fixed field, and piezoelectric constants are the proper ones. All are those of one domain, with no part from moving walls, hopping defects or a change of phase. Axis 3 is c, from a cation to the anion that it bonds along c, and the tensors are averaged about it. d33f = e33/C33 and e31f = e31 − e33·C13/C33 are a clamped film's, kt² = e33²/(e33² + ε₀·ε33·C33), and the sound speed is the longitudinal one at open circuit. The effective polar frequency is that at which one vibration with all the Born charges' strength would give the ions' part of the permittivity. The shifts are means along axis 3, for a field or a strain along it, and linearity is tested only there. Coordinations are Hoppe's effective ones.", "known_errors": ["Mean errors of r²SCAN+rVV10 against measurements at room temperature, with marks that were set beforehand: undoped wurtzites' stiffness, 5% on 15 values (mark 10%); undoped wurtzites' piezoelectric constants, 17% on 6 values (mark 20%); undoped wurtzites' static permittivity, 8% on 5 values (mark 15%); AlScN's stiffness, 5% on 14 values (mark 10%) and 8% on 6 changes with doping (mark 50%); AlScN's piezoelectric constants e, 10% on 11 values (mark 20%) and 22% on 2 changes with doping (mark 50%); AlScN's piezoelectric constants d, 13% on 7 values (mark 30%); d33 in wurtzite alloys other than AlScN, 57% on 4 values (mark 30%), which misses; their gain in d33, 37% on 6 changes with doping (mark 50%); AlN alloys' coupling, 36% on 7 values (mark 30%) and 65% on 2 changes with doping (mark 50%), which misses; AlN alloys' sound speed, 6% on 5 values (mark 7%) and 20% on 3 changes with doping (mark 50%); AlN alloys' static permittivity, 19% on 8 values (mark 20%); wurtzites' optical permittivity, 12% on 11 values (mark 10%) and 37% on 5 changes with doping (mark 50%), which misses.", "For AlN and its alloys alone, the sizes were off by these amounts: static permittivity −35 to +15% (9 values); constants e −13 to +24% (14 values); constants d −22 to +28% (9 values); coupling −4 to +94% (7 values); stiffness −16 to +14% (19 values); optical permittivity −6 to −3% (3 values).", "Most alloys' measured values are films' or resonators', and laboratories differ by up to about half, so that error may not all be the method's. Strained films, GaN's piezoelectric constants and hosts other than AlN, GaN and ZnO weren't checked against measurements.", "Against denser k-meshes, in three alloys, the semilocal permittivities, stiffnesses and e33 moved by 0.2% at most, and the shears' e by under 2%.", "In 8 polar cells VASP, along our DFT code's patterns of shifts, differed on average by 12.6% in the ions' part of ε33, 1.2% in e33 and 0.3% in C33.", "In 12 nitride alloys, the standard deviation between two or three quasi-random arrangements was 0 to 8% in e33, 1 to 12% in d33f and 0 to 5% in ε33."], "phases": {"wurtzite": {"static_permittivity_33": {"r²SCAN+rVV10": 18.17, "r²SCAN": 17.02, "HSE06": 17.71}, "static_permittivity_11": {"r²SCAN+rVV10": 10.23, "r²SCAN": 10.25, "HSE06": 9.95}, "optical_permittivity_33": {"r²SCAN+rVV10": 5.72, "r²SCAN": 5.65, "HSE06": 5.35}, "optical_permittivity_11": {"r²SCAN+rVV10": 5.36, "r²SCAN": 5.32, "HSE06": 5.04}, "e33_C_per_m2": {"r²SCAN+rVV10": 3.94, "r²SCAN": 3.6, "HSE06": 3.91}, "e31_C_per_m2": {"r²SCAN+rVV10": -0.94, "r²SCAN": -0.85, "HSE06": -0.9}, "e15_C_per_m2": {"r²SCAN+rVV10": -0.12, "r²SCAN": -0.12, "HSE06": -0.11}, "d33_pm_per_V": {"r²SCAN+rVV10": 125.4, "r²SCAN": 94.8, "HSE06": 137.1}, "d31_pm_per_V": {"r²SCAN+rVV10": -41.0, "r²SCAN": -31.5, "HSE06": -44.8}, "d15_pm_per_V": {"r²SCAN+rVV10": -1.0, "r²SCAN": -1.1, "HSE06": -0.9}, "d33f_pm_per_V": {"r²SCAN+rVV10": 31.93, "r²SCAN": 27.71, "HSE06": 32.38}, "e31f_C_per_m2": {"r²SCAN+rVV10": -5.43, "r²SCAN": -4.68, "HSE06": -5.47}, "thickness_coupling_kt2_percent": {"r²SCAN+rVV10": 43.9, "r²SCAN": 39.8, "HSE06": 44.7}, "C33_GPa": {"r²SCAN+rVV10": 124, "r²SCAN": 130, "HSE06": 121}, "C11_GPa": {"r²SCAN+rVV10": 287, "r²SCAN": 285, "HSE06": 289}, "C12_GPa": {"r²SCAN+rVV10": 167, "r²SCAN": 159, "HSE06": 163}, "C13_GPa": {"r²SCAN+rVV10": 141, "r²SCAN": 138, "HSE06": 141}, "C44_GPa": {"r²SCAN+rVV10": 118, "r²SCAN": 113, "HSE06": 119}, "sound_speed_along_c_km_per_s": {"r²SCAN+rVV10": 7.96, "r²SCAN": 7.91, "HSE06": 7.93}, "gap_eV": {"r²SCAN+rVV10": 2.78, "r²SCAN": 3.04, "HSE06": 3.7}, "lattice_constants_A": {"r²SCAN+rVV10": [3.385, 4.816], "r²SCAN": [3.377, 4.881], "HSE06": [3.382, 4.832]}, "no_value": {"PBEsol": "It flattened into the non-polar layered structure. It ended with a mean buckling of -0.01 Å, 24 columns flat, and its atoms 0.11 Å rms sideways from their sites.", "LDA": "It flattened into the non-polar layered structure. It ended with a mean buckling of -0.01 Å, 24 columns flat, and its atoms 0.11 Å rms sideways from their sites."}, "what_explains_them_in_r²SCAN+rVV10": {"c_over_a": 1.423, "mean_u": 0.4208, "least_and_most_buckling_of_a_column_A": [0.19, 0.52], "volume_per_cation_site_A3": 23.89, "density_g_per_cm3": 3.474, "by_element": {"Al": {"coordination": 3.9, "bond_A": 1.914, "bader_charge_e": 2.49, "born_charge_11_33_e": [2.7, 2.88], "shift_against_N_pm_per_MV_per_cm": 0.4, "shift_against_N_pm_per_percent_of_strain": 1.66}, "Sc": {"coordination": 4.1, "bond_A": 2.097, "bader_charge_e": 1.88, "born_charge_11_33_e": [3.04, 3.32], "shift_against_N_pm_per_MV_per_cm": 0.64, "shift_against_N_pm_per_percent_of_strain": 2.46}, "N": {"coordination": 3.8, "bond_A": 1.985, "bader_charge_e": -2.19, "born_charge_11_33_e": [-2.87, -3.1]}}, "largest_shear_stress_that_the_held_shape_leaves_GPa": 0.8, "effective_polar_frequency_11_33_per_cm": [593, 400], "ions'_part_of_the_permittivity_33": {"linear": 12.46, "between fields of ±1 MV/cm": 12.47}, "with_the_ions_clamped": {"e33_C_per_m2": -0.36, "C33_GPa": 317}, "ions'_part_of_e33_C_per_m2": {"linear": 4.31, "between strains of ±0.5%": 4.31}}}}, "changes": {"from": "AlN, stress-free", "the wurtzite phase's static permittivity along c": {"r²SCAN+rVV10": 9.02, "r²SCAN": 7.85, "HSE06": 8.56, "methods_agree_on_the_sign": "yes"}, "the wurtzite phase's e33, in C/m²": {"r²SCAN+rVV10": 2.43, "r²SCAN": 2.14, "HSE06": 2.38, "methods_agree_on_the_sign": "yes"}, "the wurtzite phase's d33 with its plane clamped, in pm/V": {"r²SCAN+rVV10": 28.01, "r²SCAN": 23.9, "HSE06": 28.36, "methods_agree_on_the_sign": "yes"}, "the wurtzite phase's thickness coupling kt², in %": {"r²SCAN+rVV10": 37.1, "r²SCAN": 33.4, "HSE06": 37.6, "methods_agree_on_the_sign": "yes"}, "the wurtzite phase's C33, in GPa": {"r²SCAN+rVV10": -260, "r²SCAN": -254, "HSE06": -260, "methods_agree_on_the_sign": "yes"}}, "r²SCAN+rVV10_structure_of_the_wurtzite_phase": {"cell_A": [[10.154, 0.0, 0.0], [0.0, 11.725, 0.0], [0.0, 0.0, 9.632]], "fractional_positions": {"Al": "0.9943 0.0057 0.0048; 0.1649 0.2420 0.0033; 0.9968 0.0120 0.5057; 0.1500 0.2547 0.5080; 0.9940 0.1746 0.7599; 0.1553 0.4096 0.7596; 0.9918 0.6639 0.2629; 0.9899 0.4919 0.5140; 0.9942 0.6590 0.7473; 0.3383 0.1771 0.2667; 0.5033 0.4112 0.2663; 0.5135 0.2501 0.5096; 0.5134 0.9218 0.2610; 0.5078 0.9212 0.7504; 0.8334 0.2511 0.0004; 0.6727 0.0064 0.5106; 0.8336 0.2500 0.5128; 0.6744 0.1681 0.7568; 0.8292 0.4130 0.7551; 0.6646 0.4924 0.0038; 0.8332 0.9118 0.2675; 0.6793 0.4985 0.5085; 0.8320 0.7383 0.5083; 0.6774 0.6600 0.7613", "Sc": "0.9970 0.1651 0.2433; 0.1579 0.4114 0.2388; 0.9909 0.4967 0.9854; 0.1580 0.7522 0.9986; 0.1607 0.9241 0.2434; 0.1519 0.7509 0.4907; 0.1636 0.9246 0.7447; 0.3387 0.0096 0.0025; 0.5006 0.2540 0.9912; 0.3409 0.0056 0.4853; 0.3298 0.1725 0.7303; 0.5081 0.4194 0.7325; 0.3345 0.4922 0.9938; 0.5038 0.7517 0.9865; 0.3349 0.6669 0.2500; 0.3247 0.4875 0.4905; 0.5151 0.7515 0.5010; 0.3282 0.6653 0.7369; 0.6789 0.9992 0.9915; 0.6660 0.1634 0.2470; 0.8280 0.4176 0.2498; 0.8407 0.7534 0.9945; 0.6706 0.6643 0.2389; 0.8390 0.9168 0.7284", "N": "0.9797 0.9945 0.2033; 0.1791 0.2362 0.2005; 0.9926 0.1705 0.4591; 0.1409 0.4098 0.4556; 0.0008 0.0227 0.7002; 0.1442 0.2571 0.7032; 0.9973 0.1686 0.9615; 0.1605 0.3993 0.9624; 0.9922 0.5131 0.1995; 0.1519 0.7459 0.2290; 0.9830 0.6508 0.4620; 0.1531 0.9297 0.4642; 0.9951 0.4938 0.7172; 0.1483 0.7480 0.7121; 0.9998 0.6642 0.9410; 0.1580 0.9305 0.9749; 0.3539 0.0131 0.2322; 0.4915 0.2561 0.2141; 0.3325 0.1899 0.4715; 0.5195 0.4112 0.4707; 0.3468 0.9946 0.7063; 0.5180 0.2445 0.7088; 0.3227 0.1760 0.9447; 0.5105 0.4229 0.9457; 0.3426 0.4894 0.2294; 0.5011 0.7648 0.2157; 0.3342 0.6663 0.4772; 0.5225 0.9249 0.4586; 0.3142 0.4879 0.7148; 0.5201 0.7526 0.7239; 0.3294 0.6655 0.9650; 0.5042 0.9219 0.9461; 0.6759 0.9865 0.2108; 0.8313 0.2518 0.1950; 0.6735 0.1668 0.4651; 0.8326 0.4102 0.4683; 0.6627 0.0091 0.7099; 0.8325 0.2515 0.7107; 0.6791 0.1716 0.9567; 0.8168 0.4071 0.9537; 0.6499 0.4904 0.2006; 0.8463 0.7564 0.2142; 0.6808 0.6551 0.4554; 0.8361 0.9152 0.4728; 0.6847 0.5065 0.7035; 0.8337 0.7352 0.7071; 0.6742 0.6513 0.9635; 0.8519 0.9222 0.9409"}}, "run_times": ["one phase's search with PET-MAD, and its r²SCAN+rVV10 relaxations in our DFT code (96 atoms): 191 s on 4 vCPUs (AMD EPYC).", "one phase's search with PET-MAD, and its r²SCAN+rVV10 relaxations in our DFT code (96 atoms): 192 s on 8 vCPUs (AMD EPYC).", "r²SCAN+rVV10 relaxations and responses to fields and strains, for 1 phase, in our DFT code (96 atoms): 1,211 s on 8 vCPUs (AMD EPYC).", "the phases relaxed again in r²SCAN, in our DFT code, with steps from PET-MAD (96 atoms): 70 s on 4 vCPUs (AMD EPYC).", "r²SCAN relaxations and responses to fields and strains, for 1 phase, in our DFT code (96 atoms): 777 s on 8 vCPUs (AMD EPYC).", "the phases relaxed again in PBEsol, in our DFT code, with steps from PET-MAD (96 atoms): 129 s on 4 vCPUs (AMD EPYC).", "the phases relaxed again in LDA, in our DFT code, with steps from PET-MAD (96 atoms): 94 s on 4 vCPUs (AMD EPYC).", "HSE06 relaxations and responses to fields and strains, for 1 phase, in our DFT code (96 atoms): 147 s on one H200."]}